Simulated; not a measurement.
{"formula": "FePd", "space_group": "P4/mmm", "property": "magnetic ground state among collinear orders", "method": {"name": "r²SCAN", "program": "dft", "known_error": "On metals of V to Ni other than oxides and halides in our tests, it told rightly whether a magnet has a net moment or is an antiferromagnet in 82 of 96, made strong magnets' net moments 14% too large on average, and gave moments to 13 of 22 that have no magnetic order."}, "notes": ["The moments are spins alone, and a site's is that within a sphere whose radius is about 0.4 of its atom's shortest bond.", "Moments that are too large can reverse the polarisation's sign, as they do in iron.", "r²SCAN puts the magnetic metals Cr, Fe and Co too low in energy beside many of their compounds, so one that has been made can seem unstable, most of all where that element is among its competing phases.", "In our tests r²SCAN made most magnetic metals' net moments too large, a few by over half. A weak moment can be several times too large, and even a large one may not be real."], "caution": "Some of these results are doubtful; see the notes after them.", "structure": {"cell": {"a": 2.706, "c": 3.738}, "sites": [["Fe", "1a", 0, 0, 0], ["Pd", "1d", 0.5, 0.5, 0.5]], "relaxed_in": "r²SCAN", "starting_structure": "a calculated one from the Materials Project"}, "values": {"magnetic_order": "ferromagnetic", "kind_of_order_is_decided_in_this_method": true, "net_moment_μB_per_formula_unit": 3.49, "magnetisation_T": 1.49, "site_moments_μB": {"Fe": 3.26, "Pd": 0.37}, "spin_polarisation_at_fermi_level_percent": -59, "list_of_orders": [{"order": "parallel spins", "energy_meV_per_magnetic_atom": 0}, {"order": "spins opposed in none of the Fe–Fe pairs at 2.71 Å, half at 3.74 Å and none at 3.83 Å", "energy_meV_per_magnetic_atom": 41}, {"order": "spins opposed in none of the Fe–Fe pairs at 2.71 Å, all at 3.74 Å and none at 3.83 Å", "energy_meV_per_magnetic_atom": 92}, {"order": "spins opposed in half of the Fe–Fe pairs at 2.71 Å, none at 3.74 Å and all at 3.83 Å", "energy_meV_per_magnetic_atom": 135}, {"order": "spins opposed in all of the Fe–Fe pairs at 2.71 Å, all at 3.74 Å and none at 3.83 Å", "energy_meV_per_magnetic_atom": 179}]}, "measured": ["The measured magnetic order is ferromagnetic, at 300 K, from magnetic hysteresis loops, on a film (Stellhorn et al., arXiv:2604.02824, 2026).", "The measured ordered moment of its Fe atoms is 3.01 μB, extrapolated from room temperature to 0 K, by neutron diffraction (quoted by Burzo and Vlaic, Journal of Optoelectronics and Advanced Materials, 2010).", "The measured ordered moment of its Pd atoms is 0.3 μB, extrapolated from room temperature to 0 K, by neutron diffraction (quoted by Burzo and Vlaic, Journal of Optoelectronics and Advanced Materials, 2010).", "A real order can be non-collinear, or repeat over a longer distance than any of the few arrangements that are calculated.", "An ordered moment that is measured by neutrons includes the orbital part, and in an antiferromagnet is lowered by zero-point fluctuations of the spins, while a calculated one is the spin within a sphere.", "Measured on FePd (L1_0, P4/mmm): saturation magnetisation 1.382 T (298 K).", "Measured on FePd (L1_0, P4/mmm): saturation magnetisation 1.37 T (298 K).", "Measured on Fe0.5Pd0.5 (alloy, Fm-3m): saturation moment per atom 1.586 μB.", "Measured on FePd (alloy, Fm-3m): saturation moment per atom 1.685 μB (magnetic induction)."], "ground_state": {"method": "r²SCAN", "program": "dft", "energy_above_hull_meV_per_atom": 3}, "notes_on_the_results": {"notes": ["By their coarse meshes of k-points, the list's energies can be several meV off.", "The polarisation is averaged over about 0.1 eV, and is negative since it favours the minority spin.", "This is the lowest state found from ten collinear starts. The list's distances and energies, per Fe, are from rougher runs with fewer k-points, on the structure relaxed from parallel spins. With the two compared states relaxed and with the full k-points, the best other state of short period lies 88 meV per Fe higher. An order that turns over less often, as with two layers up and two down, lies closer to parallel spins, at +40 meV per Fe with the full k-points, but isn't counted as the best other state. The list leaves out further states, from +183 up."]}}